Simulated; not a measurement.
{"formula": "Li2VO2(PO4)", "space_group": "Pna2_1", "property": "Pockels effect", "method": {"name": "r²SCAN perturbation theory for χ⁽²⁾, the Raman tensors, the Born charges and the vibrations at Γ, in a clamped cell at 0 K and at low optical frequency", "program": "The DFT code, with our own scripts for combining those by Veithen, Gonze and Ghosez's formula", "known_error": "In our tests on ten bulk crystals with gaps over 1.5 eV in r²SCAN, a main entry was typically 16% from the measured one and 0.6 to 1.3 times it, but three or four times off against films of AlN and GaN, and other entries were rougher."}, "notes": ["r is in Voigt's notation, with x, y and z along a, b and c. Symmetry gives the entries that aren't listed, and all change sign in the inverted crystal.", "Each largest value is over all polarisations of the light and directions of the field. The field's sense, which isn't given, is the one that makes r positive, and its parts' signs follow that.", "A field E changes the refractive index n by −n³rE/2.", "The remaining notes are on the crystal's structure and ground state.", "In a chromate or an alkali metal's vanadate, the gap in r²SCAN can be too wide, as four were by 15 to 23% in our tests."], "values": {"largest_r_pm_per_V": 2.84, "largest_n3r_pm_per_V": 17.3, "largest_n3r_over_the_permittivity_along_the_field_pm_per_V": 2.08, "of_the_largest_r": {"light_polarised": "at θ = 50° from z and φ = 90° from x", "field": "at θ = 55° from z and φ = 90° from x", "electrons_part_pm_per_V": 1.32, "ions_part_pm_per_V": 1.53, "clamped_permittivity_along_the_field": 8.35}, "r_pm_per_V": {"r42": 2.37, "r23": 2.09, "r13": -1.78, "r51": -1.71, "r33": 0.96}, "electrons_parts_pm_per_V": {"r42": 1.17, "r23": 1.19, "r13": -0.86, "r51": -0.79, "r33": -0.11}, "ions_parts_pm_per_V": {"r42": 1.2, "r23": 0.9, "r13": -0.92, "r51": -0.92, "r33": 1.07}, "refractive_indices_for_light_polarised": {"along a": 1.757, "along b": 1.822, "along c": 1.833}}, "structure": {"cell": {"a": 10.295, "b": 4.63, "c": 8.52}, "sites": [["Li", "4a", 0.0885, 0.0262, 0], ["Li", "4a", 0.1317, 0.5343, 0.2976], ["V", "4a", 0.1094, 0.481, 0.6792], ["P", "4a", 0.2181, 0.0827, 0.4809], ["O", "4a", 0.0121, 0.2992, 0.1501], ["O", "4a", 0.0489, 0.2564, 0.8064], ["O", "4a", 0.0817, 0.232, 0.4894], ["O", "4a", 0.2125, 0.7361, 0.1182], ["O", "4a", 0.215, 0.757, 0.49], ["O", "4a", 0.221, 0.6876, 0.8236]], "relaxed_in": "r²SCAN", "starting_structure": "a calculated one from the Materials Project"}, "ground_state": {"method": "r²SCAN", "program": "dft", "energy_above_hull_meV_per_atom": 4, "magnetic_order": "none"}, "notes_on_the_results": {"notes": ["The electrons' response keeps r²SCAN's own gap, which is about 3.6 eV on its k-mesh, though a mesh can miss the band edges. The cell is clamped, as above its acoustic resonances, so the part that a piezoelectric strain adds is left out.", "The product n³r is largest for about the same light and field as r.", "The ratio of n³r to the clamped permittivity along the field is largest for about the same light and field as r."]}, "run_times": {"this_property": ["r²SCAN DFPT Raman tensors and χ⁽²⁾ with their ground state (40 atoms, 16 k-points, further k-points of its own for the field's response): 87 s on 16 vCPUs (Intel Xeon).", "r²SCAN DFPT Γ-point phonons, permittivity and Born charges with their ground state (40 atoms, 45 k-points, further k-points of its own for the field's response): 4.7 min on 16 vCPUs (Intel Xeon).", "Together these used 99 vCPU-minutes."]}}